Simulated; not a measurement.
{"formula": "In3AlSb4", "space_group": "P-43m", "property": "second-order optical susceptibility", "method": {"name": "r²SCAN perturbation theory to third order, for the electrons at low frequency with the ions held, on the structure from r²SCAN+rVV10", "program": "The DFT code, with our own scripts for the figures over directions", "known_error": "The error of these figures isn't known, since our tests against measurement counted no such run."}, "notes": ["The response has local fields but no excitons, and keeps r²SCAN's own gap, which is about 0.6 eV on its k-mesh, though a mesh can miss the band edges.", "A direction in square brackets is a lattice vector's.", "If spin–orbit coupling, which this response leaves out, makes the real gap narrower than r²SCAN's is without it, the electrons' response is probably larger, and if it closes or inverts the gap these values don't hold.", "The remaining notes are on the crystal's structure and ground state.", "Without spin–orbit coupling, a narrow gap in r²SCAN+rVV10 of a compound of Sb, Te, Hg or Tl can be too wide as well as too narrow.", "With spin–orbit coupling a gap in r²SCAN+rVV10 is usually too narrow, so it needn't be nearer the real one than the gap without."], "caution": "Some of these results are doubtful; see the notes after them.", "structure": {"cell": {"a": 6.427}, "sites": [["In", "3c", 0, 0.5, 0.5], ["Al", "1a", 0, 0, 0], ["Sb", "4e", 0.2415, 0.2415, 0.2415]], "relaxed_in": "r²SCAN+rVV10", "starting_structure": "an ordered model of a disordered alloy, made by putting other elements into a structure from the Materials Project or the Crystallography Open Database and relaxing it with the learned potential PET-OMat"}, "values": {"powder_d_pm_per_V": null, "largest_d_with_pump_and_harmonic_polarised_alike_pm_per_V": null}, "ground_state": {"method": "r²SCAN+rVV10", "program": "dft", "energy_above_hull_meV_per_atom": 6, "magnetic_order": "none"}, "notes_on_the_results": {"notes": ["This run failed a check, so its figures are only in these notes, as calculated, and aren't given as values. In r²SCAN+rVV10 the least direct gap is only 0.59 eV, which is too small for us to rely on a response of third order.", "d = χ⁽²⁾/2 in pm/V, with x, y and z along a, b and c: d₁₄ = +244, and symmetry gives the rest.", "Kurtz and Perry's root mean square over orientations, as for a powder, is 206 pm/V. With the pump and its harmonic polarised alike, d reaches 282 pm/V, along [111].", "The electrons' refractive index at low frequency is 3.652. Miller's ratio, the powder's d over the cube of the mean susceptibility of 12.3, is 0.110 pm/V. The run bounds its own numerical error at 0.30 pm/V in an entry of d.", "The remaining notes are on the crystal's structure and ground state.", "Another structure of this formula, one built by analogy with a form of In₃GaSb₄, in space group I-42m, lies 5 meV per atom below the crystal."]}, "run_times": {"this_property": ["r²SCAN DFPT Raman tensors and χ⁽²⁾ with their ground state (8 atoms, 4×4×4 k-mesh, 9×9×9 k-mesh for the density and further k-points of its own for the field's response): 4.0 min on 16 vCPUs (AMD EPYC)."]}}